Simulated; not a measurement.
{"formula": "RbCu2Br3", "space_group": "Cmcm", "property": "electric field gradients and quadrupole couplings", "method": {"name": "r²SCAN+rVV10", "program": "dft", "known_error": "In our tests on 74 crystals, 83 quadrupole couplings of various elements lay typically 10% from the measured ones, and within 25% four times in five, though small ones can be far off."}, "notes": ["The gradients are for atoms at rest. Vzz is the tensor's principal value of largest size. A coupling is the size of eQVzz/h, for the isotope's tabulated quadrupole moment Q (Stone, IAEA, INDC(NDS)-0833, 2021). A site's number counts its element's sites in the structure's order.", "The remaining notes are on the crystal's structure and ground state.", "r²SCAN binds monovalent Cu in halides too weakly against divalent Cu and the metal, by 0.3 to 0.5 eV for each Cu atom in our tests against measurement. So it makes the real CuCl, CuBr and CuI unstable, and halides with less Cu too stable.", "r²SCAN+rVV10 puts Cu's and Ag's filled d levels too high, so such a compound's gap is typically 1 to 2 eV too narrow, and can close."], "caution": "Some of these results are doubtful; see the notes after them.", "values": {"sites": {"Rb": {"Vzz_1e21_V_per_m2": 2.68, "asymmetry": 0.43, "isotope": "87Rb", "quadrupole_coupling_size_MHz": 8.64, "highest_NQR_line_MHz": 4.45}, "Cu": {"Vzz_1e21_V_per_m2": 2.85, "asymmetry": 0.85, "Vzz_axis": "at 89° to its shortest bond (to Br)", "isotope": "63Cu", "quadrupole_coupling_size_MHz": 15.2, "highest_NQR_line_MHz": 8.46}, "Br1": {"Vzz_1e21_V_per_m2": 9.32, "asymmetry": 0.57, "isotope": "79Br", "quadrupole_coupling_size_MHz": 69.6, "highest_NQR_line_MHz": 36.6}, "Br2": {"Vzz_1e21_V_per_m2": 19.0, "asymmetry": 0.75, "isotope": "79Br", "quadrupole_coupling_size_MHz": 142, "highest_NQR_line_MHz": 77.4}}}, "structure": {"cell": {"a": 10.051, "b": 12.448, "c": 5.197}, "sites": [["Rb", "4c", 0, 0.1964, 0.25], ["Cu", "8e", 0.3294, 0, 0], ["Br", "4c", 0, 0.6115, 0.25], ["Br", "8g", 0.2089, 0.8691, 0.25]], "relaxed_in": "r²SCAN+rVV10", "starting_structure": "a calculated one from the Materials Project"}, "ground_state": {"method": "r²SCAN+rVV10", "program": "dft", "energy_above_hull_meV_per_atom": 5, "magnetic_order": "none"}, "notes_on_the_results": {"notes": ["By Löwdin's projections, Cu's d orbitals hold 9.90 electrons, and dxy + dx²−y² − (dxz + dyz)/2 − dz² is +0.01, with z along the axis of Vzz. These counts move charge from anions to cations, so they compare only between sites with like neighbours, and to about 0.03 electron. A positive imbalance makes Vzz more positive, but uneven p orbitals, which aren't counted, often outweigh it.", "Where the asymmetry is near 1, Vzz's sign and axis say little."]}, "run_times": {"this_property": ["r²SCAN+rVV10 single point with electric field gradients (12 atoms, 120 k-points): 24 s on 4 vCPUs (AMD EPYC).", "r²SCAN+rVV10 single point (12 atoms, 120 k-points): 45 s on 4 vCPUs (AMD EPYC).", "Together these used 4.6 vCPU-minutes."]}}